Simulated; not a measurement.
{"formula": "V6Fe5Ru", "space_group": "Immm", "property": "Bader charges", "method": {"name": "r²SCAN, with Bader's analysis of the density", "program": "our DFT code", "known_error": "In our tests on over 100 crystals, our DFT code's and VASP's mean charges of an element differed by 0.01 e in the median, and by about 0.3 e at most, in perchlorates, where our DFT code's match a calculation with all the electrons."}, "notes": ["Sites are numbered by element in the order of the structure's list, and are given only where an element's atoms differ by 0.05 e or more.", "A Bader charge is not an oxidation state: in a salt it's usually smaller, and in an alloy it also counts how the atoms share the space.", "Our own script averages the atoms' charges, and gives any maximum of the density on a bond between two like atoms of a non-metal or metalloid to those atoms.", "Electrons between the atoms, as in an electride, count as an atom's unless the density has a maximum there.", "The remaining notes are on the crystal's structure and ground state.", "r²SCAN puts the magnetic metals Cr, Fe and Co too low in energy beside many of their compounds, so one that has been made can seem unstable, most of all where that element is among its competing phases.", "r²SCAN can give a metal moments that are too large, or that the real one lacks, and can choose the wrong order."], "values": {"mean_charges_e": {"V": 0.85, "Fe": -0.72, "Ru": -1.51}, "charges_of_unlike_sites_e": {"Fe1": -0.68, "Fe2": -0.78, "Fe3": -0.68}, "mean_basin_volumes_Å3": {"V": 10.4, "Fe": 14.2, "Ru": 18.8}}, "structure": {"cell": {"a": 4.15, "b": 5.861, "c": 12.482}, "sites": [["V", "4g", 0, 0.2461, 0], ["V", "8l", 0, 0.2518, 0.3319], ["Fe", "2b", 0, 0.5, 0.5], ["Fe", "4i", 0, 0, 0.1666], ["Fe", "4j", 0.5, 0, 0.333], ["Ru", "2c", 0.5, 0.5, 0]], "relaxed_in": "r²SCAN", "starting_structure": "a calculated one from the Alexandria database"}, "ground_state": {"method": "r²SCAN", "program": "our DFT code", "energy_above_hull_meV_per_atom": 107, "magnetic_order": "ferrimagnetic"}, "run_times": {"this_property": ["Our DFT code, r²SCAN single point with Bader charges (12 atoms, 560 k-points, spin-polarised): 38 s on 16 vCPUs (AMD EPYC)."]}}